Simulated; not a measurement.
{"formula": "SrUO4", "space_group": "R-3m", "property": "Bader charges", "method": {"name": "r²SCAN, with Bader's analysis of the density", "program": "our DFT code", "known_error": "In our tests on over 100 crystals, our DFT code's and VASP's mean charges of an element differed by 0.01 e in the median, and by about 0.3 e at most, in perchlorates, where our DFT code's match a calculation with all the electrons."}, "notes": ["A Bader charge is not an oxidation state: in a salt it's usually smaller, and in an alloy it also counts how the atoms share the space.", "Our own script averages the atoms' charges, and gives any maximum of the density on a bond between two like atoms of a non-metal or metalloid to those atoms.", "The values leave out spin–orbit coupling.", "The remaining notes are on the crystal's structure and ground state.", "Where empty 5f levels set the gap, that in r²SCAN can be far narrower than a hybrid functional's, and we haven't tested it against measurement.", "With spin–orbit coupling a gap in r²SCAN is usually too narrow, so it needn't be nearer the real one than the gap without."], "structure": {"cell": {"a": 3.921, "c": 18.556}, "sites": [["Sr", "3a", 0, 0, 0], ["U", "3b", 0, 0, 0.5], ["O", "6c", 0, 0, 0.1402], ["O", "6c", 0, 0, 0.3938]], "relaxed_in": "r²SCAN", "starting_structure": "a calculated one from the Materials Project"}, "values": {"mean_charges_e": {"Sr": 1.64, "U": 2.99, "O": -1.16}, "mean_basin_volumes_Å3": {"Sr": 15.7, "U": 13.8, "O": 13.2}}, "ground_state": {"method": "r²SCAN", "program": "our DFT code", "energy_above_hull_meV_per_atom": 0, "magnetic_order": "none"}, "run_times": {"this_property": ["Our DFT code, r²SCAN single point with Bader charges (6 atoms, 500 k-points): 11 s on 4 vCPUs (AMD EPYC)."]}}